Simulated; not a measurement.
{"material": "amorphous SiO₂/largely crystalline HfO₂ with an oxide layer of 75% Mg and 25% Ga", "family": "dipole layers between amorphous silica and largely crystalline hafnia", "design": {"dopant": "Ga", "codopant": "Mg", "share": 75}, "added_cations_1e14_per_cm2": {"Ga": 1.81, "Mg": 5.44}, "method": "Learned potentials made this structure. NEP89 quenched the two films, and PET-MAD relaxed them, and then, with every mass set to 25 u, melted the middle of the stack at 5000 K, held it at 3200 K for 4.5 ps, cooled it to 1400 K in 9 ps and then to 100 K, and relaxed it. r²SCAN at 500 eV (PAW, Γ point, dipole correction) then relaxed it for up to 12 steps, towards 0.12 eV/Å. Atoms tagged 0 stayed where the potentials put them, and those tagged 2 moved as one body. The undoped stacks' and crystalline oxides' values were calculated beforehand in the DFT code, with the same PAW files. A threshold shift is the vacuum step of a blank, which is the same stack with a layer of HfO₂, less this stack's.", "check_against_measurements": "This method missed its check: for six elements, differences between mean shifts were 0.32 V off, where 0.25 was allowed and predicting no change gives 0.44. That supports a large change's direction, and not its size. The other quantities are unchecked. No measured shift was compared for Ga.", "limits": "There is no silicon channel, gate metal or fixed charge, and the layer was put at the interface by hand. The potentials have no explicit long-range electrostatics. PET-MAD's energies favour large dipoles more than r²SCAN's do, so it probably exaggerates differences between layers. The slab's free faces can set its gap. The melt's height is fixed by an assumed volume for each oxide, which the added thickness mostly repeats.", "note": "This is one small glass. Its step scatters from glass to glass by 0.6 to 1.2 V, depending on the layer, so only the mean of many is a prediction. A state's shares are as the DFT code divides it among the atoms, and another division would give other shares.", "zero_of_the_shifts": "The blank only adds HfO₂ to HfO₂, which should shift nothing, yet its vacuum step lies 0.26 ± 0.05 V from that of the stack with no layer, for an unknown cause. So the zero of these shifts is unsure by about that much, and those from the blank were mostly more negative than the measured ones. This layer's mean shift is negative from the blank and positive from the stack with no layer, so the calculation doesn't show which way it moves a threshold.", "threshold_shift_of_all_cells_V": {"mean": -0.257, "standard_error": 0.077, "cells": 128, "mean_from_the_stack_with_no_layer": 0.007}, "r2SCAN": {"vacuum_step_hafnia_less_silica_eV": -1.14, "slab_gap_eV": 4.153, "highest_filled_state_shares": {"Si": 0.03, "O": 0.94, "Hf": 0.01, "Mg": 0.01, "Ga": 0.0}, "lowest_empty_state_shares": {"Si": 0.0, "O": 0.4, "Hf": 0.6, "Mg": 0.0, "Ga": 0.0}, "threshold_shift_V": -0.279, "largest_force_left_eV_per_angstrom": 0.094, "dopants": {"Ga": {"effective_coordination_number": 3.96, "oxygen_bond_angstrom": 1.853, "share_of_its_oxygens_on_Si": 0.71, "share_of_its_oxygens_on_Hf": 0.43}, "Mg": {"effective_coordination_number": 4.48, "oxygen_bond_angstrom": 2.037, "share_of_its_oxygens_on_Si": 0.62, "share_of_its_oxygens_on_Hf": 0.54}}, "Si_O_Si_bridges": 36, "oxygens_on_one_Si": 24, "O_O_bonds": 0}, "structure_from_the_learned_potentials": {"cell_angstrom": [10.5, 10.5, 28.0], "elements": "Si O O Si Si Si Si O O Si Si O Si O O O O O O Si O O Si O O O O Si O Si O Si O O O O O O Si O O O Si O Si O Si Si O Si O Si Si O O Si O O O O O O O Si O Si O O O O O O O O O Hf Hf Hf O O O Hf O Hf O Hf O Hf Hf Hf O O O Hf O O Hf Hf O O Hf Hf O O O Hf O O Hf O O Hf O O O O O Hf Hf O O Hf O O Hf O O Hf Hf O O O O O O O O O O O Hf O O O Mg Mg Ga O Mg Ga O Mg O Mg Mg O O O O O O", "tags": "00011000001101010111011001100101111101110100111110001101111001001010101012121222221222212211211211212121112211121121212211221222211121121121112211111111111111111", "positions_angstrom": [[0.76, 0.581, 5.822], [4.452, 4.374, 7.988], [8.65, 3.185, 6.711], [0.255, 6.308, 12.168], [9.232, 5.838, 9.657], [4.683, 7.5, 6.522], [5.706, 1.906, 5.915], [0.191, 9.733, 6.529], [2.17, 0.05, 5.17], [8.631, 1.666, 6.122], [5.727, 6.939, 11.238], [4.461, 7.141, 10.235], [9.533, 9.768, 7.671], [5.907, 5.203, 16.005], [4.379, 6.017, 5.909], [1.514, 5.324, 12.342], [1.183, 1.844, 6.747], [0.517, 7.857, 11.406], [9.528, 5.695, 11.259], [7.631, 1.335, 15.494], [5.341, 3.475, 5.65], [5.673, 10.15, 9.353], [9.28, 3.359, 14.15], [3.704, 10.429, 7.425], [3.813, 7.754, 7.877], [5.435, 2.343, 11.733], [10.375, 6.898, 9.124], [9.352, 4.511, 7.315], [2.787, 3.875, 6.011], [3.33, 7.818, 15.634], [4.206, 8.718, 5.531], [0.42, 1.71, 18.051], [10.287, 9.568, 9.165], [8.017, 4.19, 13.601], [7.754, 7.432, 14.161], [5.239, 10.019, 12.1], [7.197, 1.58, 5.372], [7.578, 0.274, 11.236], [3.211, 4.379, 9.053], [6.47, 5.568, 11.232], [8.646, 0.603, 7.365], [3.827, 3.964, 10.479], [1.56, 3.396, 6.959], [2.054, 3.38, 8.504], [3.228, 7.276, 9.258], [0.108, 4.18, 14.749], [9.188, 8.055, 14.305], [3.944, 2.414, 10.984], [2.11, 8.396, 9.568], [7.62, 7.162, 7.67], [9.89, 1.242, 5.129], [4.726, 0.668, 8.455], [6.378, 9.83, 10.817], [2.702, 2.211, 11.985], [8.622, 8.436, 7.667], [0.52, 8.228, 9.774], [7.788, 6.56, 9.223], [3.939, 1.489, 9.638], [9.975, 2.407, 12.986], [9.582, 4.357, 8.911], [0.354, 4.46, 6.68], [9.639, 9.436, 13.487], [4.675, 0.869, 5.195], [4.265, 4.461, 6.364], [2.942, 3.932, 14.518], [3.661, 10.243, 5.8], [2.519, 5.831, 9.151], [8.454, 5.859, 7.086], [10.365, 7.0, 13.61], [5.608, 1.663, 7.532], [8.87, 2.358, 15.362], [6.298, 7.531, 6.783], [2.102, 8.916, 15.898], [6.162, 1.594, 22.869], [8.019, 0.19, 16.557], [4.724, 1.593, 21.343], [0.457, 8.904, 17.252], [9.979, 5.089, 21.339], [5.836, 10.342, 21.056], [8.606, 5.088, 22.807], [3.31, 6.849, 20.864], [9.974, 1.593, 21.34], [9.761, 1.552, 19.215], [4.721, 8.595, 21.349], [3.308, 10.346, 20.861], [7.309, 10.342, 22.441], [8.568, 3.333, 20.856], [2.739, 6.947, 18.768], [7.312, 6.841, 22.441], [7.312, 3.338, 22.439], [1.605, 1.453, 14.662], [2.037, 4.861, 18.09], [3.35, 8.598, 22.821], [4.821, 3.499, 15.215], [10.333, 3.149, 17.455], [8.562, 6.843, 20.856], [3.832, 10.158, 18.744], [7.83, 10.474, 18.536], [0.91, 8.594, 22.868], [7.231, 4.971, 18.723], [2.059, 6.843, 22.445], [8.585, 3.494, 18.746], [5.845, 3.342, 21.048], [0.357, 0.398, 17.155], [2.084, 8.908, 18.628], [3.24, 3.398, 18.765], [0.595, 3.341, 21.048], [6.167, 5.089, 22.869], [1.546, 2.97, 13.459], [7.324, 0.85, 13.933], [6.348, 2.207, 15.922], [2.061, 3.341, 22.442], [3.848, 7.083, 17.03], [0.838, 6.891, 17.649], [0.588, 6.843, 21.055], [7.041, 7.456, 17.935], [0.586, 10.344, 21.055], [8.754, 6.713, 18.55], [2.057, 10.344, 22.445], [8.602, 8.593, 22.811], [2.686, 9.634, 13.235], [3.043, 0.218, 15.084], [3.352, 1.594, 22.817], [3.317, 3.34, 20.86], [5.751, 6.003, 17.773], [5.837, 6.844, 21.057], [0.915, 5.09, 22.868], [9.973, 8.594, 21.341], [4.728, 5.09, 21.344], [5.953, 10.222, 18.332], [2.816, 6.799, 14.555], [9.839, 5.081, 19.315], [8.558, 10.344, 20.854], [4.37, 5.291, 19.177], [4.435, 1.629, 19.292], [6.162, 8.592, 22.871], [3.756, 0.439, 16.92], [9.745, 8.261, 15.82], [0.909, 1.596, 22.87], [7.328, 1.947, 18.57], [0.443, 4.996, 16.727], [1.88, 1.932, 18.64], [3.356, 5.092, 22.813], [8.602, 1.588, 22.814], [8.859, 0.532, 12.682], [6.538, 3.995, 12.197], [4.27, 8.736, 13.136], [4.476, 8.853, 15.008], [3.471, 5.533, 13.283], [5.712, 1.044, 13.053], [9.11, 5.538, 16.908], [6.88, 5.747, 14.352], [5.318, 4.57, 13.597], [0.974, 8.818, 13.147], [5.546, 1.675, 17.64], [6.663, 8.247, 10.957], [4.432, 8.313, 19.286], [4.461, 1.491, 14.305], [4.868, 7.102, 12.663], [9.445, 8.704, 18.809], [4.362, 3.302, 17.178]]}, "structure_after_r2SCAN": {"cell_angstrom": [10.5, 10.5, 28.0], "elements": "Si O O Si Si Si Si O O Si Si O Si O O O O O O Si O O Si O O O O Si O Si O Si O O O O O O Si O O O Si O Si O Si Si O Si O Si Si O O Si O O O O O O O Si O Si O O O O O O O O O Hf Hf Hf O O O Hf O Hf O Hf O Hf Hf Hf O O O Hf O O Hf Hf O O Hf Hf O O O Hf O O Hf O O Hf O O O O O Hf Hf O O Hf O O Hf O O Hf Hf O O O O O O O O O O O Hf O O O Mg Mg Ga O Mg Ga O Mg O Mg Mg O O O O O O", "tags": "00011000001101010111011001100101111101110100111110001101111001001010101012121222221222212211211211212121112211121121212211221222211121121121112211111111111111111", "positions_angstrom": [[0.76, 0.581, 5.822], [4.452, 4.374, 7.988], [8.65, 3.185, 6.711], [-0.075, 6.316, 12.161], [9.12, 5.821, 9.632], [4.683, 7.5, 6.522], [5.706, 1.906, 5.915], [0.191, 9.733, 6.529], [2.17, 0.05, 5.17], [8.631, 1.666, 6.122], [5.528, 7.022, 11.331], [4.238, 7.274, 10.357], [9.533, 9.768, 7.671], [5.181, 5.414, 15.895], [4.379, 6.017, 5.909], [1.123, 5.245, 12.326], [1.183, 1.844, 6.747], [0.378, 7.804, 11.44], [9.242, 5.689, 11.241], [7.121, 1.403, 15.451], [5.341, 3.475, 5.65], [5.599, 10.13, 9.351], [8.832, 3.422, 14.084], [3.704, 10.429, 7.425], [3.813, 7.754, 7.877], [5.134, 2.339, 11.757], [10.278, 6.885, 9.158], [9.352, 4.511, 7.315], [2.787, 3.875, 6.011], [2.646, 7.959, 15.438], [4.206, 8.718, 5.531], [-0.451, 1.816, 17.908], [10.21, 9.574, 9.189], [7.531, 4.236, 13.622], [7.289, 7.487, 13.862], [4.941, 10.023, 12.055], [7.197, 1.58, 5.372], [7.34, 0.344, 11.283], [3.186, 4.416, 9.02], [6.216, 5.631, 11.24], [8.646, 0.603, 7.365], [3.723, 4.005, 10.471], [1.56, 3.396, 6.959], [2.054, 3.38, 8.504], [3.133, 7.325, 9.235], [-0.431, 4.283, 14.777], [8.717, 8.084, 14.108], [3.705, 2.43, 10.926], [1.976, 8.397, 9.528], [7.62, 7.162, 7.67], [9.89, 1.242, 5.129], [4.726, 0.668, 8.455], [6.188, 9.854, 10.872], [2.376, 2.305, 11.834], [8.622, 8.436, 7.667], [0.405, 8.22, 9.817], [7.683, 6.544, 9.203], [3.862, 1.503, 9.589], [9.562, 2.6, 12.854], [9.582, 4.357, 8.911], [0.354, 4.46, 6.68], [9.338, 9.422, 13.369], [4.675, 0.869, 5.195], [4.265, 4.461, 6.364], [2.48, 4.061, 14.371], [3.661, 10.243, 5.8], [2.48, 5.859, 9.072], [8.454, 5.859, 7.086], [9.923, 6.964, 13.575], [5.608, 1.663, 7.532], [8.45, 2.266, 15.165], [6.298, 7.531, 6.783], [1.342, 9.0, 15.588], [5.25, 1.663, 22.712], [7.392, 0.295, 16.582], [3.812, 1.662, 21.186], [-0.322, 9.04, 17.109], [9.068, 5.157, 21.182], [4.925, 10.411, 20.899], [7.695, 5.156, 22.65], [2.399, 6.917, 20.706], [9.062, 1.661, 21.183], [8.91, 1.57, 19.071], [3.81, 8.663, 21.192], [2.397, 10.415, 20.704], [6.398, 10.41, 22.284], [7.657, 3.402, 20.698], [1.884, 7.001, 18.602], [6.4, 6.91, 22.284], [6.401, 3.407, 22.282], [1.091, 1.617, 14.451], [1.237, 4.952, 17.927], [2.439, 8.667, 22.664], [4.31, 3.616, 15.119], [9.366, 3.232, 17.36], [7.65, 6.912, 20.699], [3.058, 10.221, 18.569], [7.003, 10.504, 18.503], [-0.002, 8.662, 22.711], [6.353, 5.071, 18.562], [1.148, 6.912, 22.288], [7.63, 3.557, 18.622], [4.934, 3.41, 20.891], [-0.393, 0.519, 16.988], [1.324, 8.995, 18.369], [2.47, 3.477, 18.579], [-0.316, 3.409, 20.891], [5.256, 5.158, 22.712], [1.134, 3.138, 13.221], [6.846, 0.782, 13.952], [5.9, 2.383, 15.883], [1.15, 3.41, 22.285], [2.952, 7.101, 16.806], [-0.065, 6.993, 17.631], [-0.323, 6.912, 20.898], [6.24, 7.611, 17.847], [-0.325, 10.413, 20.898], [7.957, 6.828, 18.376], [1.146, 10.413, 22.288], [7.691, 8.662, 22.654], [2.335, 9.772, 13.072], [2.48, 0.366, 14.875], [2.441, 1.662, 22.66], [2.406, 3.408, 20.702], [4.924, 6.186, 17.666], [4.926, 6.913, 20.9], [0.004, 5.159, 22.711], [9.062, 8.662, 21.184], [3.817, 5.159, 21.187], [5.13, 10.268, 18.163], [2.268, 7.127, 14.119], [8.962, 5.136, 19.134], [7.647, 10.412, 20.697], [3.517, 5.377, 19.021], [3.581, 1.696, 19.13], [5.251, 8.661, 22.714], [2.982, 0.544, 16.782], [9.062, 8.298, 15.681], [-0.002, 1.665, 22.712], [6.445, 1.97, 18.591], [-0.44, 5.068, 16.714], [1.005, 2.143, 18.455], [2.444, 5.161, 22.656], [7.691, 1.656, 22.657], [8.553, 0.61, 12.756], [6.157, 4.028, 12.162], [3.884, 8.786, 13.102], [3.896, 8.95, 15.016], [3.106, 5.627, 13.181], [5.288, 1.043, 13.055], [8.23, 5.702, 16.711], [6.37, 5.861, 14.285], [4.869, 4.615, 13.491], [0.745, 8.67, 13.366], [4.784, 1.711, 17.483], [6.507, 8.281, 11.008], [3.6, 8.328, 19.104], [4.009, 1.564, 14.263], [4.657, 7.179, 12.756], [8.65, 8.825, 18.685], [3.676, 3.364, 17.032]]}, "run_times": ["melt and quench of 2 cells with the learned potential PET-MAD, 64 runs (161 atoms): 2,047 to 5,762 s each on 4 vCPUs (AMD EPYC, Intel Xeon).", "r²SCAN relaxation, 128 runs (161 atoms): 95 to 1,109 s each on 16 vCPUs (AMD EPYC, Intel Xeon).", "HSE06 single point, 4 runs (161 atoms): 437 to 727 s each on 16 vCPUs (AMD EPYC, Intel Xeon)."]}